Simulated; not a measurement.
{"molecule": "V(OiPr)2", "what": "How diisopropoxovanadium ionises, takes up an electron and breaks into ions, in the gas", "formula": "C6H14O2V", "ligands": {"OiPr": "isopropoxo"}, "about": "Each species is calculated as one molecule in vacuum, in its lowest form found. Molecules are chosen to fill series, and some have never been made.", "series": ["The ions of M(OiPr)2, in the gas", "The ions of VX2, in the gas", "The ions of V(OiPr)ₙ, in the gas", "Ions by the loss of OiPr from M(OiPr)2, in the gas", "Ions by the loss of X from VX2, in the gas", "Ions by the loss of OiPr from V(OiPr)ₙ, in the gas"], "method": {"program": "PySCF 2.15.1, with density fitting. Our own code converges most of its orbitals, by direct minimisation, moves the atoms, and does some of its sums in a faster order.", "structures": "Relaxed in ωB97X-D3(BJ) and def2-TZVP (def2-SVP on C and H past 12 atoms), with core potentials beyond Kr, and with diffuse s and p functions for an anion. Differences of its forces gave the harmonic vibrations. Hirshfeld's charges and spins rest on spherical, spin-restricted Hartree–Fock atoms in their ground configurations, with fractional fillings.", "search": "A neutral's shapes, conformers and spins were searched with the learned potential OrbMol-v2, and then with DFT. Each ion was relaxed in its likely spins, first in def2-SVP, from the neutral's structure, from forms that the potential proposed and, with up to 8 atoms, from stretched and bent ones. It's the lowest form that any start reached, even if its bonds changed. Other isomers weren't searched for, and may lie lower.", "energies": "Differences of single points on those structures, with all electrons and scalar relativity (X2C), in x2c-TZVPPall with diffuse s, p and d functions (on H, x2c-TZVPall with a diffuse s). Each electronic state is the lowest found in ωB97X-D3(BJ), and the other methods start from it. Open shells are unrestricted, and so is a singlet where that was found to lower it. The main method is ωB97M-V, whose VV10 term is added after convergence, and B2GP-PLYP is a double hybrid. Each species has the spin that is lowest in ωB97M-V, unless all three other functionals put another lower. PBE0, and r²SCAN more so, tend to spread a hole or an extra electron too widely, which makes such ions too stable. An anion counts only if it holds its electron, in ωB97M-V and at its own structure, since the energy of one that doesn't depends on the basis.", "shared_terms": "Every method's value includes the same spin–orbit shift, from two-component X2C with Boettger's screening, in a split-valence basis, with 30% exact and 70% non-collinear Slater exchange, whose spin part is scaled where a transition metal's spin would otherwise change. In tests that scaling itself lowered a state by up to 0.14 eV (2% of an ionisation energy), and which states had it isn't recorded. The shift can also miss much of a degenerate level's lowering, which matters most in small radicals of heavy metals. Adiabatic values and thresholds are for 0 K, with the same unscaled zero-point energies. Vertical ones have none. An affinity is positive where the anion lies below the neutral.", "neutrals_whose_search_was_refined_in_PBE0-D3(BJ)_in_dft": ["OiPr"]}, "checks_against_measurements": ["On 24 measured vertical ionisation energies of transition metals' compounds (d⁰ and d¹⁰ halides and oxides, metallocenes and two carbonyls), ωB97M-V is off by a mean of 0.22 eV (2.3%), which passes the limit of 5% that was set beforehand, as do its trends. It had no case like this one, so this counts as unchecked.", "On 23 measured adiabatic ionisation energies of transition metals' compounds (small oxides, carbonyls, Cp compounds and three monofluorides), ωB97M-V is off by a mean of 0.22 eV (2.9%), which passes the limit of 5% that was set beforehand, as do its trends. It had no case like this one, so this counts as unchecked.", "On 36 measured adiabatic electron affinities of transition metals' compounds (mostly oxides and carbonyls, with only two halides), ωB97M-V is off by a mean of 0.20 eV (9.8%), which passes the limit of 12% that was set beforehand, as do its trends. It had no case like this one, so this counts as unchecked.", "On 14 measured vertical detachment energies (two thirds of them of metal halides' closed-shell anions), ωB97M-V is off by a mean of 0.13 eV (2.7%), but that is too few to judge. It gave no value for 1 more. Its mean signed error is -2.0%, and its largest is 0.22 eV. Its differences between related molecules are 17% off, and 5 of the 5 that are clearly not zero have the right sign. The other methods' mean errors are PBE0-D3(BJ) 11.1% on 14, r²SCAN-D4 15.0% on 14, B2GP-PLYP-D3(BJ) 5.4% on 14, CCSD(T) 1.2% on 14.", "On 16 measured thresholds of dissociative ionisation (of halomethanes, three hydrides and three carbonyls), ωB97M-V is off by a mean of 0.25 eV (2.1%), which passes the limit of 3% that was set beforehand, as do its trends. It had no case like this one, so this counts as unchecked.", "Vertical affinities and the other thresholds have no check of their own."], "check_of_the_search": "120 of these molecules, of up to 25 atoms, were drawn at random and calculated again from other starts, with twice the search. Of 63 main-group ones, 59 kept their ionisation energies and adiabatic affinity within 0.05 eV (about 0.5% of an ionisation energy), and in 1 a value changed by over 0.2 eV or only one search found the ion. Of 57 with a transition metal, 54 kept their ionisation energies and adiabatic affinity within 0.05 eV (about 0.5% of an ionisation energy), and in none a value changed by over 0.2 eV or only one search found the ion.", "check_in_a_second_code": "Psi4 1.11 repeated ωB97M-V's single points for 56 small molecules drawn at random, from its own first guess and with no search for the electronic state. Of 99 adiabatic ionisation energies and affinities, 88 agree within 0.02 eV (about 0.2% of an ionisation energy, or 1% of an affinity), and 9 differ by over 0.1 eV. In 8 of those Psi4's total energies are the higher, as they would be if it stopped in a higher state. The median difference is 0.3 meV. ", "doubts": ["Some of these results are doubtful; see the notes after them."], "ionisation": {"vertical_ionisation_energy": {"eV": {"ωB97M-V": 7.1, "PBE0-D3(BJ)": 7.05, "r²SCAN-D4": 7.07, "B2GP-PLYP-D3(BJ)": 6.98}, "agreement": "They agree on its sign, and span 0.12 eV (2% of ωB97M-V's).", "of_which_eV": {"spin–orbit": 0.0}}, "adiabatic_ionisation_energy": {"eV": {"ωB97M-V": 6.88, "PBE0-D3(BJ)": 6.87, "r²SCAN-D4": 6.92, "B2GP-PLYP-D3(BJ)": 6.78}, "agreement": "They agree on its sign, and span 0.14 eV (2% of ωB97M-V's).", "of_which_eV": {"zero-point": 0.02, "spin–orbit": 0.0}}, "the_ion's_relaxation_from_the_neutral's_structure_in_ωB97M-V_eV": -0.24, "the_orbital_that_is_emptied_in_ωB97M-V": {"percent_on": {"V 3d": 54, "V 4s": 41}, "rms_radius_Å": 1.4, "without_that_electron_it_is_a": "triplet"}}, "attachment": {"vertical_electron_affinity": {"eV": {"ωB97M-V": 0.36, "PBE0-D3(BJ)": 0.13, "r²SCAN-D4": 0.12, "B2GP-PLYP-D3(BJ)": 0.05}, "agreement": "They leave its sign open, as one is within 0.05 eV of zero, and span 0.31 eV (86% of ωB97M-V's).", "of_which_eV": {"spin–orbit": 0.0}}, "adiabatic_electron_affinity": {"eV": {"ωB97M-V": 0.44, "PBE0-D3(BJ)": 0.18, "r²SCAN-D4": 0.15, "B2GP-PLYP-D3(BJ)": 0.1}, "agreement": "They agree on its sign, and span 0.34 eV (77% of ωB97M-V's).", "of_which_eV": {"zero-point": 0.05, "spin–orbit": 0.0}}, "anion's_vertical_detachment_energy": {"eV": {"ωB97M-V": 0.44, "PBE0-D3(BJ)": 0.18, "r²SCAN-D4": 0.17, "B2GP-PLYP-D3(BJ)": 0.12}, "agreement": "They agree on its sign, and span 0.32 eV (73% of ωB97M-V's).", "of_which_eV": {"spin–orbit": 0.0}}, "the_ion's_relaxation_from_the_neutral's_structure_in_ωB97M-V_eV": -0.03, "the_extra_electron's_orbital_in_the_relaxed_anion_in_ωB97M-V": {"percent_on": {"V 4s": 58, "V 3d": 29, "beyond the free atoms' filled and partly filled shells": 10}, "rms_radius_Å": 2.5, "without_that_electron_it_is_a": "quartet"}}, "breaking": {"a_threshold_is": "The least energy that an electron has to bring, for two parts at rest in their lowest forms. An ion can appear later than that, since no barrier or rate of breaking is calculated, and attachment happens only at the molecule's resonances, which aren't calculated either. A negative threshold means that the step gives out energy. To break a bond into neutrals or an ion pair, an electron usually has to excite the molecule first, which can take several eV more than the energy given. Only the breaks that are listed were calculated, and another, such as one within a ligand or the loss of H2 or HX, may need less.", "breaks": [{"parts": [{"species": "V(OiPr)", "name": "isopropoxovanadium", "spins": {"V(OiPr)": "quintet", "V(OiPr)⁺": "quartet", "V(OiPr)⁻": "quartet"}, "in_ωB97M-V_eV": {"adiabatic ionisation energy": 6.28, "adiabatic electron affinity": 0.79}}, {"species": "OiPr", "name": "isopropoxyl radical", "spins": {"OiPr": "doublet", "OiPr⁺": "singlet", "OiPr⁻": "singlet"}, "in_ωB97M-V_eV": {"adiabatic ionisation energy, to OiPr⁺ (rearranged)": 5.56, "adiabatic electron affinity": 1.72}, "notes": ["OiPr⁺ has 1 stretched or broken C–H bond (1.89 Å) and 1 new O–H contact at a bonding distance (0.98 Å).", "In the search's def2-SVP, the lowest form with the neutral's bonds is a triplet 4.2 eV higher, which may not be a minimum."]}], "thresholds": [{"bond dissociation energy at 0 K": "V(OiPr)2 → V(OiPr) + OiPr", "eV": {"ωB97M-V": 4.81, "PBE0-D3(BJ)": 4.69, "r²SCAN-D4": 4.7, "B2GP-PLYP-D3(BJ)": 5.03}, "agreement": "They agree on its sign, and span 0.34 eV (7% of ωB97M-V's).", "of_which_eV": {"zero-point": -0.11, "spin–orbit": 0.0}}, {"dissociative ionisation": "e⁻ + V(OiPr)2 → V(OiPr)⁺ + OiPr + 2 e⁻", "eV": {"ωB97M-V": 11.09, "PBE0-D3(BJ)": 11.03, "r²SCAN-D4": 11.04, "B2GP-PLYP-D3(BJ)": 11.24}, "agreement": "They agree on its sign, and span 0.21 eV (2% of ωB97M-V's).", "of_which_eV": {"zero-point": -0.1, "spin–orbit": 0.0}, "dissociation_energy_of_V(OiPr)2⁺_into_these_in_ωB97M-V_eV": 4.21}, {"dissociative ionisation": "e⁻ + V(OiPr)2 → V(OiPr) + OiPr⁺ (rearranged) + 2 e⁻", "eV": {"ωB97M-V": 10.37, "PBE0-D3(BJ)": 10.34, "r²SCAN-D4": 10.39, "B2GP-PLYP-D3(BJ)": 10.62}, "agreement": "They agree on its sign, and span 0.28 eV (3% of ωB97M-V's).", "of_which_eV": {"zero-point": -0.06, "spin–orbit": 0.0}, "dissociation_energy_of_V(OiPr)2⁺_into_these_in_ωB97M-V_eV": 3.49}, {"dissociative attachment": "e⁻ + V(OiPr)2 → V(OiPr)⁻ + OiPr", "eV": {"ωB97M-V": 4.01, "PBE0-D3(BJ)": 4.12, "r²SCAN-D4": 4.2, "B2GP-PLYP-D3(BJ)": 4.31}, "agreement": "They agree on its sign, and span 0.30 eV (7% of ωB97M-V's).", "of_which_eV": {"zero-point": -0.13, "spin–orbit": 0.0}, "dissociation_energy_of_V(OiPr)2⁻_into_these_in_ωB97M-V_eV": 4.45}, {"dissociative attachment": "e⁻ + V(OiPr)2 → V(OiPr) + OiPr⁻", "eV": {"ωB97M-V": 3.08, "PBE0-D3(BJ)": 3.06, "r²SCAN-D4": 3.03, "B2GP-PLYP-D3(BJ)": 3.26}, "agreement": "They agree on its sign, and span 0.23 eV (7% of ωB97M-V's).", "of_which_eV": {"zero-point": -0.16, "spin–orbit": 0.0}, "dissociation_energy_of_V(OiPr)2⁻_into_these_in_ωB97M-V_eV": 3.52}, {"ion pair": "e⁻ + V(OiPr)2 → V(OiPr)⁺ + OiPr⁻ + e⁻", "eV": {"ωB97M-V": 9.36, "PBE0-D3(BJ)": 9.41, "r²SCAN-D4": 9.37, "B2GP-PLYP-D3(BJ)": 9.46}, "agreement": "They agree on its sign, and span 0.10 eV (1% of ωB97M-V's).", "of_which_eV": {"zero-point": -0.15, "spin–orbit": 0.0}}]}], "notes": ["In ωB97M-V the lowest dissociative ionisation here is e⁻ + V(OiPr)2 → V(OiPr) + OiPr⁺ (rearranged) + 2 e⁻, at 10.37 eV. It's the lowest in the other methods too.", "Of the thresholds given, the lowest whose ion keeps its own bonds is e⁻ + V(OiPr)2 → V(OiPr)⁺ + OiPr + 2 e⁻, at 11.09 eV.", "In ωB97M-V the lowest dissociative attachment here is e⁻ + V(OiPr)2 → V(OiPr) + OiPr⁻, at 3.08 eV. It's the lowest in the other methods too."]}, "structures": [{"species": "V(OiPr)2", "spin": "quartet", "⟨S²⟩_in_ωB97M-V": 3.76, "spins_relaxed": ["doublet", "quartet"], "starts_relaxed": {"by the learned potential": 38, "by DFT": 5}, "in_ωB97X-D3(BJ)": {"parts": [{"part": "V", "count": 1, "Hirshfeld_charge_e": 0.39, "Hirshfeld_spin": 2.99}, {"part": "OiPr", "count": 2, "distances_Å": {"V–O": 1.781}, "Hirshfeld_charge_e": -0.2, "Hirshfeld_spin": 0.01}], "angles_degrees": {"O–V–O": [175]}, "zero_point_energy_eV": 5.365, "atoms_Å": "V 0.000 0.000 0.000; C -3.876 -0.559 0.299; C -2.771 -0.851 1.310; C -2.691 -2.333 1.667; O -1.535 -0.419 0.800; H -4.863 -0.848 0.696; H -3.900 0.514 0.055; H -3.696 -1.122 -0.632; H -2.975 -0.276 2.234; H -3.635 -2.685 2.112; H -1.878 -2.511 2.388; H -2.488 -2.929 0.762; C 3.038 -0.760 -2.375; C 2.591 0.562 -1.759; C 2.233 1.602 -2.816; O 1.488 0.344 -0.916; H 3.277 -1.491 -1.587; H 2.233 -1.177 -3.001; H 3.932 -0.622 -3.004; H 3.417 0.959 -1.137; H 1.905 2.538 -2.339; H 1.412 1.230 -3.450; H 3.098 1.825 -3.461"}}, {"species": "V(OiPr)2⁺", "spin": "triplet", "⟨S²⟩_in_ωB97M-V": 2.02, "spins_relaxed": ["singlet", "triplet", "quintet"], "electronic_energies_of_other_low_spins_over_this_one_eV": {"singlet": {"ωB97M-V": 0.43, "PBE0-D3(BJ)": 0.34, "r²SCAN-D4": 0.15, "B2GP-PLYP-D3(BJ)": 0.37, "note": "This is a mixture of spins (⟨S²⟩ is 1.00 in ωB97M-V), so the pure singlet's gap may differ much. It's probably about twice as large."}}, "starts_relaxed": {"by the learned potential": 36, "by DFT": 5}, "in_ωB97X-D3(BJ)": {"parts": [{"part": "V", "count": 1, "Hirshfeld_charge_e": 0.92, "Hirshfeld_spin": 2.11}, {"part": "OiPr", "count": 2, "distances_Å": {"V–O": 1.711}, "Hirshfeld_charge_e": 0.04, "Hirshfeld_spin": -0.05}], "angles_degrees": {"O–V–O": [176]}, "zero_point_energy_eV": 5.386, "atoms_Å": "V 0.000 0.000 0.000; C -3.812 -0.718 0.371; C -2.695 -0.890 1.385; C -2.506 -2.320 1.863; O -1.456 -0.440 0.784; H -4.772 -1.000 0.829; H -3.891 0.328 0.037; H -3.648 -1.366 -0.505; H -2.854 -0.219 2.245; H -3.418 -2.660 2.376; H -1.669 -2.395 2.574; H -2.321 -2.994 1.012; C 3.346 -0.724 -1.849; C 2.633 0.601 -1.636; C 2.229 1.301 -2.922; O 1.440 0.359 -0.851; H 3.594 -1.202 -0.890; H 2.725 -1.410 -2.446; H 4.286 -0.552 -2.395; H 3.252 1.270 -1.016; H 1.694 2.239 -2.713; H 1.590 0.648 -3.537; H 3.128 1.546 -3.506"}}, {"species": "V(OiPr)2⁻", "spin": "triplet", "⟨S²⟩_in_ωB97M-V": 2.11, "spins_relaxed": ["singlet", "triplet", "quintet"], "electronic_energies_of_other_low_spins_over_this_one_eV": {"singlet": {"ωB97M-V": 0.45, "PBE0-D3(BJ)": 0.38, "r²SCAN-D4": 0.18, "B2GP-PLYP-D3(BJ)": 0.17, "note": "This is a mixture of spins (⟨S²⟩ is 1.00 in ωB97M-V), so the pure singlet's gap may differ much. It's probably about twice as large."}, "quintet": {"ωB97M-V": 0.5, "PBE0-D3(BJ)": 0.2, "r²SCAN-D4": 0.15, "B2GP-PLYP-D3(BJ)": 0.31}}, "starts_relaxed": {"by the learned potential": 60, "by DFT": 6}, "in_ωB97X-D3(BJ)": {"parts": [{"part": "V", "count": 1, "Hirshfeld_charge_e": -0.18, "Hirshfeld_spin": 2.09}, {"part": "OiPr", "count": 2, "distances_Å": {"V–O": 1.808}, "Hirshfeld_charge_e": -0.41, "Hirshfeld_spin": -0.04}], "angles_degrees": {"O–V–O": [179]}, "zero_point_energy_eV": 5.318, "atoms_Å": "V 0.000 0.000 0.000; C -3.902 -0.492 0.476; C -2.737 -0.800 1.422; C -2.697 -2.286 1.793; O -1.539 -0.411 0.855; H -4.875 -0.754 0.931; H -3.904 0.580 0.223; H -3.780 -1.059 -0.461; H -2.900 -0.221 2.359; H -3.631 -2.606 2.290; H -1.849 -2.479 2.468; H -2.549 -2.892 0.884; C 3.153 -0.662 -2.301; C 2.644 0.634 -1.661; C 2.335 1.696 -2.721; O 1.527 0.385 -0.887; H 3.362 -1.408 -1.517; H 2.376 -1.080 -2.963; H 4.073 -0.491 -2.889; H 3.455 1.032 -1.011; H 1.965 2.613 -2.234; H 1.542 1.330 -3.394; H 3.229 1.944 -3.321"}}], "notes_on_the_results": {"doubts": ["In the reference determinant of B2GP-PLYP-D3(BJ), V(OiPr)2⁻ is a mixture of spins (⟨S²⟩ is 2.71, against 2.00 for a pure triplet), which makes B2GP-PLYP-D3(BJ) less sure.", "In the reference determinant of B2GP-PLYP-D3(BJ), V(OiPr)2⁻ at the neutral's structure is a mixture of spins (⟨S²⟩ is 2.74, against 2.00 for a pure triplet), which makes B2GP-PLYP-D3(BJ) less sure."]}, "run_times": ["search over shapes, conformers and spins, with the learned potential OrbMol-v2, 2 runs (12 to 23 atoms): 31 to 74 s each on 4 vCPUs (AMD EPYC).", "ωB97X-D3(BJ) relaxations of a neutral species, with its vibrations, and its single points in four functionals and with spin–orbit coupling, and its ions at that structure, its Hartree–Fock orbitals and its dipole in small fields, in PySCF (23 atoms): 2,878 s on 8 vCPUs (AMD EPYC).", "search over the ions' shapes, conformers and spins, with the learned potential OrbMol-v2, 3 runs (11 to 23 atoms): 44 to 123 s each on 4 vCPUs (AMD EPYC).", "ωB97X-D3(BJ) relaxations of a cation, with its vibrations, and its single points in four functionals and with spin–orbit coupling, in PySCF (23 atoms): 2,309 s on 8 vCPUs (AMD EPYC).", "ωB97X-D3(BJ) relaxations of an anion, with its vibrations, and its single points in four functionals and with spin–orbit coupling, in PySCF (23 atoms): 4,027 s on 8 vCPUs (AMD EPYC).", "ωB97X-D3(BJ) relaxations of a neutral species, with its vibrations, and its single points in four functionals and with spin–orbit coupling, and its ions at that structure, its Hartree–Fock orbitals and its dipole in small fields, in PySCF, 2 runs (11 to 12 atoms): 657 to 3,174 s each on 4 vCPUs (AMD EPYC).", "ωB97X-D3(BJ) relaxations of a cation, with its vibrations, and its single points in four functionals and with spin–orbit coupling, in PySCF, 2 runs (11 to 12 atoms): 291 to 1,439 s each on 4 vCPUs (AMD EPYC).", "ωB97X-D3(BJ) relaxations of an anion, with its vibrations, and its single points in four functionals and with spin–orbit coupling, in PySCF, 2 runs (11 to 12 atoms): 451 to 2,345 s each on 4 vCPUs (AMD EPYC)."]}